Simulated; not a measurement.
{"formula": "Rb3Ag2CoF9", "space_group": "C2/m", "property": "band gap", "method": {"name": "HSE06, without phonons or spin–orbit coupling", "program": "dft", "known_error": "In our tests on 44 magnetic insulators of 3d metals, HSE06 missed the measured gap, mostly an edge of absorption, by 0.7 eV on average, and was usually too wide."}, "notes": ["The least direct gap is taken within one spin.", "HSE06's band edges were sought on its k-mesh, at points where the ground state's bands lie at or near their edges, and where its own levels pointed to a narrower gap. So a place that symmetry doesn't fix is usually taken from those bands, and is only rough.", "HSE06 can hold up moments and open a false gap in a compound that is really a metal, as many with one d electron or a mixed valence are.", "Coordinates of k are in the reciprocal axes of the conventional cell.", "The remaining notes are on the crystal's structure and ground state.", "r²SCAN+U can choose the wrong magnetic order, or give one to a crystal that really has none.", "With a U, an order of the d orbitals can distort a crystal far more than it really does."], "caution": "The crystal's structure or ground state is in some doubt; see the notes after the results.", "structure": {"cell": {"a": 10.516, "b": 6.122, "c": 7.47, "beta": 90.3}, "sites": [["Rb", "2a", 0, 0, 0], ["Rb", "4i", 0.3314, 0, 0.3174], ["Ag", "4i", 0.3342, 0, 0.8205], ["Co", "2c", 0, 0, 0.5], ["F", "2b", 0, 0.5, 0], ["F", "4e", 0.25, 0.25, 0], ["F", "4i", 0.1554, 0, 0.6446], ["F", "8j", 0.0709, 0.2258, 0.3536]], "relaxed_in": "r²SCAN+U (U = 2.3 eV on Co)", "starting_structure": "a calculated one from the Alexandria database"}, "values": {"band_gap_eV": 0.13, "gap_type": "indirect", "valence_top_at": "zone-boundary point k = (0, 0, 0.5)", "conduction_bottom_at": "zone-boundary point k = (1, 0, −0.5)", "least_direct_gap_eV": 0.28, "least_direct_gap_at": "near k = (0.92, 0, −0.25)", "sizes_of_the_largest_moments_within_atomic_spheres_μB": {"Co": 3.18, "Ag": 0.29, "F": 0.19}}, "ground_state": {"method": "r²SCAN+U", "program": "dft", "energy_above_hull_meV_per_atom": 12, "band_gap_eV": 0.0, "magnetic_order": "ferrimagnetic"}, "notes_on_the_results": {"notes": ["Both edges belong to the majority spin.", "The remaining notes are on the crystal's structure and ground state.", "The crystal's structure is within 0.1 Å of space group P-3m1.", "The crystal's relaxation began in space group P-3m1 with 15 atoms in the primitive cell, and didn't keep that symmetry.", "The ground state's Fermi level lies about 0.4 eV below a gap of about 0.3 eV, with 2 holes between them for every 15 atoms.", "The crystal comes out as a metal with its U, which suits insulators: a U favours moments, and an order of charges or orbitals that would open a gap can be missed."]}, "run_times": {"this_property": ["HSE06 single point with band energies, 6 runs (15 atoms, 80 k-points, spin-polarised): from 93 s (bands at 7 k-points) to 3.4 min (bands at 15 k-points) on 16 vCPUs, summing to 16 min.", "PBEsol+U single point, 2 runs (15 atoms, 12 k-points, spin-polarised): 6 to 8 s each on 4 vCPUs (AMD EPYC).", "PBEsol+U search for the lowest filling of the orbitals (15 atoms, 12 k-points, spin-polarised, light settings): 26 s on 4 vCPUs (AMD EPYC).", "Together these used 4.4 vCPU-hours."]}}